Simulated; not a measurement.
{"formula": "Ti13S24", "space_group": "P-1", "property": "Bader charges", "method": {"name": "r²SCAN, with Bader's analysis of the density", "program": "our DFT code", "known_error": "In our tests on over 100 crystals, our DFT code's and VASP's mean charges of an element differed by 0.01 e in the median, and by about 0.3 e at most, in perchlorates, where our DFT code's match a calculation with all the electrons."}, "notes": ["Sites are numbered by element in the order of the structure's list, and are given only where an element's atoms differ by 0.05 e or more.", "A Bader charge is not an oxidation state: in a salt it's usually smaller, and in an alloy it also counts how the atoms share the space.", "Our own script averages the atoms' charges, and gives any maximum of the density on a bond between two like atoms of a non-metal or metalloid to those atoms.", "Electrons between the atoms, as in an electride, count as an atom's unless the density has a maximum there."], "values": {"mean_charges_e": {"Ti": 1.81, "S": -0.98}, "charges_of_unlike_sites_e": {"Ti1": 1.72, "Ti2": 1.82, "Ti3": 1.83, "Ti4": 1.82, "Ti5": 1.83, "Ti6": 1.83, "Ti7": 1.78, "Ti8": 1.84, "S1": -0.96, "S2": -0.95, "S3": -1.08, "S4": -1.08, "S5": -1.08, "S6": -0.94, "S7": -0.93, "S8": -0.96, "S9": -0.95, "S10": -0.95, "S11": -0.96, "S12": -0.95}, "mean_basin_volumes_Å3": {"Ti": 8.9, "S": 24.9}}, "structure": {"cell": {"a": 9.003, "b": 9.011, "c": 10.272, "alpha": 67.66, "beta": 67.59, "gamma": 82.44}, "sites": [["Ti", "1a", 0, 0, 0], ["Ti", "1c", 0, 0.5, 0], ["Ti", "1d", 0.5, 0, 0], ["Ti", "2i", 0.0046, 0.5016, 0.6599], ["Ti", "2i", 0.2456, 0.2594, 0.1679], ["Ti", "2i", 0.2492, 0.2555, 0.4963], ["Ti", "2i", 0.253, 0.2503, 0.8319], ["Ti", "2i", 0.4898, 0.0057, 0.333], ["S", "2i", 0.0383, 0.701, 0.7533], ["S", "2i", 0.039, 0.7043, 0.4187], ["S", "2i", 0.0421, 0.7084, 0.0834], ["S", "2i", 0.2079, 0.0415, 0.0841], ["S", "2i", 0.2083, 0.0414, 0.7502], ["S", "2i", 0.21, 0.0488, 0.4133], ["S", "2i", 0.2861, 0.4566, 0.2533], ["S", "2i", 0.287, 0.4542, 0.9191], ["S", "2i", 0.2888, 0.454, 0.5858], ["S", "2i", 0.4632, 0.7971, 0.2468], ["S", "2i", 0.4668, 0.7967, 0.9134], ["S", "2i", 0.4675, 0.7983, 0.5767]], "relaxed_in": "r²SCAN", "starting_structure": "a calculated one from the Materials Project"}, "ground_state": {"method": "r²SCAN", "program": "our DFT code", "energy_above_hull_meV_per_atom": 0, "magnetic_order": "none"}, "run_times": {"this_property": ["Our DFT code, r²SCAN single point with Bader charges (37 atoms, 336 k-points): 2.5 min on 16 vCPUs (AMD EPYC)."]}}